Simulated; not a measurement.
{"formula": "Ba5In2As", "space_group": "I4/mcm", "property": "magnetic moments under pressure", "method": {"name": "r²SCAN, from cells of slightly less and more volume with the shape and atoms relaxed, at 0 K", "program": "dft", "known_error": "In our tests of r²SCAN on three strongly magnetic metals, the net moment's fall with pressure was within 12% of the measured one in two of them, but three times too small in YFe₂, and in 29 crystals whose d ln m/d ln V was 1 or more, another meta-GGA found no magnetic order in half, and typically differed by a factor of two in the rest."}, "caution": "The crystal's structure or ground state is in some doubt; see the notes after the results.", "values": {"log_moment_slope_with_log_volume": 1.35, "hydrostatic_bulk_modulus_GPa": 21.4}, "structure": {"cell": {"a": 8.843, "c": 16.882}, "sites": [["Ba", "4c", 0, 0, 0], ["Ba", "16l", 0.1764, 0.6764, 0.1519], ["In", "8h", 0.3852, 0.8852, 0], ["As", "4a", 0, 0, 0.25]], "relaxed_in": "r²SCAN", "starting_structure": "a guess, made by putting other elements into a known structure and scaling its cell"}, "ground_state": {"method": "r²SCAN", "program": "dft", "energy_above_hull_meV_per_atom": 70, "magnetic_order": "ferromagnetic", "kind_of_order_is_decided_in_this_method": false}, "notes_on_the_results": {"notes": ["With 2% less and more volume (steps of 0.02 in ln V), and the shape and atoms relaxed, in the same magnetic order, the pressure changes by +0.44 and −0.41 GPa, which is a bulk modulus of 21.4 GPa. Each 1% of volume changes a by 0.23% and c by 0.54%.", "The integral of the spin density's size, which is 0.12 μB per atom, changes by −3.01% when squeezed and by +2.41% when stretched, so d ln m/d ln V is 1.35. The net moment changes by −0.001 and +0.002 μB per formula unit.", "The remaining notes are on the crystal's structure and ground state.", "The magnetic order is undecided, since the lowest states are too close to rank with confidence. DFT often gives a metal weak moments that the real one lacks, so this one's may not be real."]}, "run_times": {"this_property": ["r²SCAN relaxation in a fixed cell, 7 runs (16 atoms, 147 k-points, spin-polarised): from 50 s (1 step) to 85 s (3 steps) on 16 vCPUs (Intel Xeon), summing to 7.7 min."]}}